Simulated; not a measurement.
{"formula": "NiCu3", "space_group": "Pm-3m", "property": "dilute substitutional solute", "of": {"solute": "Mg"}, "method": {"name": "r²SCAN supercell, relaxed in a fixed cell and corrected for its strain", "program": "dft", "known_error": "In pure non-magnetic metals, plain r²SCAN missed 22 measured heats of solution by 0.13 eV on average and up to 0.5, 32 changes of volume by 0.6 Å³ and up to 3.8, with transition metals' the worst, and 18 bindings with a vacancy by 0.07 eV and up to 0.2, and all three heats at saturation were 0.3 to 0.7 eV too high; no compound was checked."}, "notes": ["One atom of Mg took the place of one of Cu or Ni in a supercell of 64 atoms that repeats every 10.0 Å, and the atoms were relaxed in the fixed cell. Each of two unlike sites was calculated.", "No site between the atoms was calculated. Each relaxation kept its starting symmetry, so a lower form with less would have been missed. Zero-point motion and the entropy of vibrations are left out."], "structure": {"cell": {"a": 3.544}, "sites": [["Ni", "1a", 0, 0, 0], ["Cu", "3c", 0, 0.5, 0.5]], "relaxed_in": "r²SCAN", "starting_structure": "an ordered model of a disordered alloy, made by putting other elements into a structure from the Materials Project or the Crystallography Open Database and relaxing it with the learned potential PET-OMat"}, "values": {"replaces": "Cu", "heat_of_solution_from_its_element_eV": -0.3, "chemical_potential_of_the_replaced_atom_for_that_heat_from_its_element_eV": 0.0, "heat_of_solution_at_saturation_eV": 0.2, "change_of_volume_Å3_per_solute_atom": 4.6}, "ground_state": {"method": "r²SCAN", "program": "dft", "energy_above_hull_meV_per_atom": 32, "magnetic_order": "none"}, "notes_on_the_results": {"notes": ["Its heat of solution on Cu is −0.30 eV, counted from hcp Mg (space group P6_3/mmc), so dissolving it gives off heat. That is for the growth of the host that favours the solute most, with a chemical potential, counted from the element at 0 K, of 0.00 eV for Cu, in equilibrium with elemental Ni. It would be −0.30 eV on Ni, in the growth that favours each. At saturation the heat on Cu is 0.20 eV, with chemical potentials, counted from the elements at 0 K, of −0.50 eV for Mg and 0.00 eV for Cu, in equilibrium with elemental Cu and solid MgNi₂ from the Materials Project. The higher that is, the less dissolves. The host lies 32 meV per atom above its competing phases, which set the chemical potentials. Its own atoms' are on average that much higher, and one element's may be several times that, which would shift the heats.", "Relaxing moves the nearest atoms: 4 Ni by 0.03 Å outwards on average; 8 Cu by 0.05 Å outwards on average. By the cell's stress and the host's bulk modulus, each atom of Mg would swell the crystal by 4.6 Å³, or 41% of a mean atom's volume. For the fixed cell's strain, 0.01 eV has been taken off its energy there. No moment was put on the solute.", "The remaining notes are on the crystal's structure and ground state.", "Another structure of this formula, one built by analogy with a form of PdCu₃, in space group P4/mmm, lies 6 meV per atom below the crystal."]}, "run_times": {"this_property": ["Choice of a supercell: 2 s on 16 vCPUs (AMD EPYC).", "r²SCAN single point, 3 runs (4 atoms, 3,456 k-points): 5 to 6 s each on 4 vCPUs (AMD EPYC), summing to 17 s.", "r²SCAN single point, 4 runs (64 atoms): from 33 s (3×3×3 k-mesh, spin-polarised) to 2.0 min (6×6×6 k-mesh) on 16 vCPUs (AMD EPYC), summing to 4.3 min.", "r²SCAN relaxation in a fixed cell, 4 runs (64 atoms, 3×3×3 k-mesh): from 23 s (4 steps) to 42 s (5 steps) on 16 vCPUs (AMD EPYC), summing to 2.1 min.", "Together these used 1.7 vCPU-hours.", "Its runs, timed or not, include those on the perfect crystal, but not any shared ones behind its elements' energies and its competing phases."]}}